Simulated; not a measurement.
{"formula": "AuInS2", "space_group": "I-42m", "property": "Bader charges", "method": {"name": "r²SCAN+rVV10, with Bader's analysis of the density", "program": "our DFT code", "known_error": "In our tests on over 100 crystals, our DFT code's and VASP's mean charges of an element differed by 0.01 e in the median, and by about 0.3 e at most, in perchlorates, where our DFT code's match a calculation with all the electrons."}, "notes": ["A Bader charge is not an oxidation state: in a salt it's usually smaller, and in an alloy it also counts how the atoms share the space.", "Our own script averages the atoms' charges, and gives any maximum of the density on a bond between two like atoms of a non-metal or metalloid to those atoms.", "The values leave out spin–orbit coupling.", "The remaining notes are on the crystal's structure and ground state.", "The gap in r²SCAN+rVV10 is typically 20 to 30% too narrow, by our tests.", "With spin–orbit coupling a gap in r²SCAN+rVV10 is usually too narrow, so it needn't be nearer the real one than the gap without."], "values": {"mean_charges_e": {"Au": 0.03, "In": 1.32, "S": -0.68}, "mean_basin_volumes_Å3": {"Au": 26.7, "In": 17.3, "S": 28.4}}, "structure": {"cell": {"a": 5.583, "c": 12.923}, "sites": [["Au", "4e", 0, 0, 0.1105], ["In", "4d", 0, 0.5, 0.25], ["S", "8i", 0.2092, 0.2092, 0.3701]], "relaxed_in": "r²SCAN+rVV10", "starting_structure": "a calculated one from the Open Quantum Materials Database"}, "ground_state": {"method": "r²SCAN+rVV10", "program": "our DFT code", "energy_above_hull_meV_per_atom": 60, "magnetic_order": "none"}, "notes_on_the_results": {"notes": ["The remaining notes are on the crystal's structure and ground state.", "The crystal lies 60 meV per atom above another structure of this formula, one from OQMD in space group R-3m."]}, "run_times": {"this_property": ["Our DFT code, r²SCAN+rVV10 single point with Bader charges (8 atoms, 200 k-points): 31 s on 4 vCPUs (Intel Xeon)."]}}